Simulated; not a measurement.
{"material": "amorphous Ba₀.₉La₀.₁O₁.₀₅ on GaN", "family": "amorphous insulators on GaN and silicon carbide", "design": {"channel": "GaN", "host": "Ba", "guest": "La", "share": 0.1, "nitrogen": 0}, "what": "band alignment of amorphous Ba₀.₉La₀.₁O₁.₀₅ on GaN(0001)", "method": "The line-up is the mean of 10 stacks in r²SCAN, and the insulator's edges are the median of 4 vibrating cells in dielectric-dependent PBE0. All were quenched with the learned potential PET-MAD. The channel's edges are HSE06's, with spin–orbit coupling. The code is our DFT code, but for the channel's lattice and spin–orbit shift and the permittivity, which are VASP's. The interfaces are abrupt, with no interlayer. A stack has a gap if r²SCAN gives it over 0.3 eV at its one k-point. The others are averaged in, and the barriers are unsound if they are the majority. VASP is version 6.6.1, in our patched build r9 for the channel, and our patched build r10 for the permittivity. Stacks and cells of the glass are tested by their structures, with limits of our own, and those that fail are left out of the means. A stack fails if no chain of bonds leads through its insulator, if it holds a molecule of N₂, or if it partly crystallised. A cell of the glass fails for either of the last two reasons, and also counts as partly crystallised if neighbouring cations' bond-order vectors q₆ overlap by over 0.5 on average. One with a bond between two anions is also run in r²SCAN on 2×2×2 k-points, and fails unless it has a gap of at least 0.5 eV there. Any that fail several tests are counted under only one. The method's own check against measurements was made without these tests. In 1 of the 4 cells of the glass that count, the relaxation stopped with a force of over 0.1 eV/Å left. The largest is 0.20 eV/Å. PET-MAD gives forces in two ways, as the gradient of its energy and by a quicker direct prediction, which needn't agree with it. The glass alone was quenched with the gradient. The stacks, and the glasses in the method's own check against measurements, were quenched with the direct forces. On average, the middles of the stacks' films are 82% as dense as the glass. The optical permittivity is from r²SCAN in VASP.", "check_against_measurements": {"summary": "Barriers for holes were compared with 18 photoemission values from three groups, mostly of simple oxides on GaN. A change of insulator within one group's values was 0.63 eV off, against 1.03 eV for predicting no change, but among the metal oxides alone it was hardly better than predicting no change. Barriers for electrons failed the same check (1.6 eV off, no better than no change), and oxynitrides, the interface's own dipole and the other properties are unchecked.", "properties": {"barrier for holes": {"bar": "missed, with an error in a change of 0.63 eV, where 0.5 was allowed and predicting no change gives 1.03", "least_change_taken_as_resolved": "0.65 eV"}}, "failed": {"barrier for electrons": "an error in a change of 1.63 eV, against a bar of 0.50 and 1.60 for predicting no change"}}, "known_limit": "Against 12 measured cases on GaN and SiC, ten of this method's conduction edges were within about 0.8 eV, as often high as low. MgO's was about 3 eV too low, and that of an oxide of Al and Ti 1.5 eV too high. So a change in the barrier for electrons between insulators was no better than predicting none.", "caveats": ["By our own rule, a cell is partly crystallised if its cations' strongest Bragg peak is over half a perfect crystal's. Glassy ones have 0.15 to 0.4 of it, and some lie between.", "The hybrid's gaps of these glasses can miss those of real films by about 2 eV either way. Silica's is 9.9 eV against a measured 8.9 (Afanas'ev and Stesmans, 2000), and MgO's barriers on GaN are 2.3 eV for holes and 0.1 for electrons, against a measured 1.2 and 2.8 (Supardan and colleagues, 2019)."], "percent_of_stacks_with_a_gap": 100.0, "channel_gap_ev": 3.154, "values": {"electron_barrier_ev": 0.962, "hole_barrier_ev": -0.157, "insulator_gap_ev": 3.959, "density_g_cm3": 5.246, "optical_permittivity": 3.709}, "standard_errors_of_sampling": {"electron_barrier_ev": 0.11, "hole_barrier_ev": 0.09, "insulator_gap_ev": 0.061, "density_g_cm3": 0.064, "optical_permittivity": 0.04}, "tests_of_the_structures": {"stacks": {"calculated": 10, "passed": 10}, "cells_of_the_glass": {"calculated": 6, "passed": 4, "partly_crystallised": 2}}, "definitions": "The barrier for holes is the channel's valence edge less the insulator's, and that for electrons is the insulator's conduction edge less the channel's. By our own rule, the glass's valence edge passes over one filled level for every 20 anions, which in oxides usually puts it 0.2 to 0.7 eV under the highest, and with nitrogen can put it further. Its conduction edge passes over up to as many empty levels that are spread over fewer than ten atoms.", "run_times": ["r²SCAN and HSE06 on the channel's crystal in our DFT code (4 atoms): 11 s on 16 vCPUs (Intel Xeon).", "melt and quench of the insulator on the channel with PET-MAD, 10 runs (269 atoms): 839 to 2,371 s each on 16 vCPUs (AMD EPYC).", "r²SCAN relaxation of the stack in our DFT code, 10 runs (359 atoms): 612 to 1,349 s each on 16 vCPUs (AMD EPYC, Intel Xeon).", "melt, quench and vibrations of the glass with PET-MAD, on its energy's gradient, 6 runs (88 atoms): 2,775 to 2,892 s each on 4 vCPUs (AMD EPYC).", "r²SCAN relaxation of the glass in our DFT code, 6 runs (88 atoms): 166 to 619 s each on 16 vCPUs (AMD EPYC).", "levels of the glass in our DFT code, once with HSE06 and twice with dielectric-dependent PBE0, 6 runs (88 atoms): 347 to 526 s each on 16 vCPUs (AMD EPYC, Intel Xeon)."]}